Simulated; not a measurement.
{"formula": "AcRuOsSi2", "space_group": "I-4m2", "property": "relaxed structure and formation energy", "method": {"name": "r²SCAN", "program": "dft", "known_error": "On alloys and other crystals with few anions or none in our tests, it missed measured formation enthalpies by 0.05 eV per atom and volumes by 1.5% on average."}, "notes": ["A learned potential took the relaxation's first steps, and DFT finished it. No distortion of lower symmetry was looked for, except any that an order of spins or orbitals brings, so the crystal may be unstable against one.", "The values with spin–orbit coupling rest on a further run, with no atom moved. All the others leave it out.", "The hull is built from a list of measured and predicted phases of these elements, in the same method. Most of those were relaxed by a learned potential and then loosely by DFT, which in a few left the potential's cell as it was.", "In our tests the cohesive energies of 22 transition metals missed by 0.4 eV per atom on average, and a compound carries its elements' errors in proportion.", "The states at the Fermi level are averaged over about 0.1 eV.", "Our list of phases has no other structure of this formula, so none was compared.", "Actinium has no stable isotope, so this crystal is radioactive."], "structure": {"cell": {"a": 4.267, "c": 10.445}, "sites": [["Ac", "2a", 0, 0, 0], ["Ru", "2c", 0, 0.5, 0.25], ["Os", "2d", 0, 0.5, 0.75], ["Si", "4e", 0, 0, 0.3519]], "relaxed_in": "r²SCAN", "before_relaxation": {"source": "a calculated one from the Alexandria database", "space_group": "I-4m2", "cell": {"a": 4.281, "c": 10.351}, "sites": [["Ac", "2a", 0, 0, 0], ["Ru", "2c", 0, 0.5, 0.25], ["Os", "2d", 0, 0.5, 0.75], ["Si", "4e", 0, 0, 0.356]]}}, "values": {"formation_energy_eV_per_atom": -0.798, "energy_above_hull_meV_per_atom": 0, "cohesive_energy_eV_per_atom": 6.25, "band_gap_eV": 0.0, "states_at_fermi_level_per_eV_per_atom": 0.32, "unenhanced_sommerfeld_coefficient_mJ_per_K2_per_mol_of_atoms": 0.76, "density_g_per_cm3": 10.03, "volume_Å3_per_atom": 19.02, "magnetic_order": "none", "formation_energy_with_spin_orbit_eV_per_atom": -0.793, "band_gap_with_spin_orbit_eV": 0.0, "states_at_fermi_level_with_spin_orbit_per_eV_per_atom": 0.33, "dimensions_of_bonding": 3, "is_polar": false, "nearest_neighbours_Å": {"Os–Si": 2.38, "Ru–Si": 2.38, "Ac–Ru": 3.37}, "neighbours": {"Ac": "4 Ru at 3.37 Å, 4 Os at 3.37 Å and 8 Si at 3.39 Å [2 more Si at 3.68 Å]", "Ru": "4 Si at 2.38 Å, 4 Os at 3.02 Å and 4 Ac at 3.37 Å", "Os": "4 Si at 2.38 Å, 4 Ru at 3.02 Å and 4 Ac at 3.37 Å", "Si": "2 Ru at 2.38 Å, 2 Os at 2.38 Å, 1 Si at 3.09 Å and 4 Ac at 3.39 Å [1 more Ac at 3.68 Å]"}, "lowest_mixture_of_other_formulas": [{"formula": "AcOs2Si2", "space_group": "I4/mmm", "share_of_atoms": 0.5, "formation_energy_eV_per_atom": -0.694, "structure_is_by_analogy": true}, {"formula": "AcRu2Si2", "space_group": "I4/mmm", "share_of_atoms": 0.5, "formation_energy_eV_per_atom": -0.892, "structure_is_by_analogy": true}], "energy_above_that_mixture_meV_per_atom": -4}, "notes_on_the_results": {"notes": ["The formation energy is relative to fcc Ac, hcp Ru, hcp Os and diamond Si.", "No lower state came from starting with parallel or opposed spins."]}, "run_times": {"relaxation_and_ground_state": ["The learned potential PET-MAD, first guess at the structure, which DFT may not use (5 atoms): 12 s on 4 vCPUs (AMD EPYC).", "r²SCAN single point, 11 runs: from 5 s (5 atoms, 400 k-points, light settings) to 39 s (10 atoms, 216 k-points, spin-polarised, light settings) on 4 vCPUs, summing to 2.7 min.", "r²SCAN single point (10 atoms, 256 k-points, spin-polarised, light settings): 30 s on 16 vCPUs (Intel Xeon).", "r²SCAN relaxation (5 atoms, 400 k-points, 6 steps): 22 s on 4 vCPUs (AMD EPYC).", "r²SCAN single point with band energies (5 atoms, 512 k-points, bands at 199 k-points): 36 s on 4 vCPUs (Intel Xeon).", "r²SCAN single point with density of states (5 atoms, 243 k-points, 1,944-point k-mesh for the density of states): 9 s on 4 vCPUs (AMD EPYC).", "r²SCAN+SOC single point with density of states (5 atoms, 243 k-points, 1,944-point k-mesh for the density of states): 17 s on 16 vCPUs (AMD EPYC).", "Together these used 29 vCPU-minutes."]}}